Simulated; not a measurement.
{"formula": "WMo2Se6", "space_group": "P-6m2", "property": "electric field gradients and quadrupole couplings", "method": {"name": "r²SCAN+rVV10", "program": "dft", "known_error": "In our tests on 74 crystals, 83 quadrupole couplings of various elements lay typically 10% from the measured ones, and within 25% four times in five, though small ones can be far off."}, "notes": ["The gradients are for atoms at rest. Vzz is the tensor's principal value of largest size. A coupling is the size of eQVzz/h, for the isotope's tabulated quadrupole moment Q (Stone, IAEA, INDC(NDS)-0833, 2021). A site's number counts its element's sites in the structure's order.", "Spin–orbit coupling is left out, which can move the gradients at and beside W. In our tests it moved some heavy elements' by next to nothing, and Bi's in Bi₂Se₃ by over half.", "We haven't compared a gradient at W with measurement, so the known error doesn't cover it."], "caution": "The crystal's structure or ground state is in some doubt; see the notes after the results.", "structure": {"cell": {"a": 3.303, "c": 20.28}, "sites": [["W", "1a", 0, 0, 0], ["Mo", "2h", "1/3", "2/3", 0.3235], ["Se", "2g", 0, 0, 0.2417], ["Se", "2g", 0, 0, 0.4052], ["Se", "2h", "1/3", "2/3", 0.0821]], "relaxed_in": "r²SCAN+rVV10", "starting_structure": "a calculated one from the Alexandria database"}, "values": {"sites": {"W": {"Vzz_1e21_V_per_m2": -17.5, "asymmetry": 0.0}, "Mo": {"Vzz_1e21_V_per_m2": -7.04, "asymmetry": 0.0, "Vzz_axis": "along c", "isotope": "95Mo", "quadrupole_coupling_size_MHz": 3.74, "highest_NQR_line_MHz": 1.12}, "Se1": {"Vzz_1e21_V_per_m2": -10.5, "asymmetry": 0.0}, "Se2": {"Vzz_1e21_V_per_m2": -10.9, "asymmetry": 0.0}, "Se3": {"Vzz_1e21_V_per_m2": -8.42, "asymmetry": 0.0}}}, "ground_state": {"method": "r²SCAN+rVV10", "program": "dft", "energy_above_hull_meV_per_atom": 9, "magnetic_order": "none"}, "notes_on_the_results": {"notes": ["By Löwdin's projections, Mo's d orbitals hold 5.24 electrons, and dxy + dx²−y² − (dxz + dyz)/2 − dz² is +0.02, with z along the axis of Vzz. These counts move charge from anions to cations, so they compare only between sites with like neighbours, and to about 0.03 electron. A positive imbalance makes Vzz more positive, but uneven p orbitals, which aren't counted, often outweigh it.", "The remaining notes are on the crystal's structure and ground state.", "At its size, the gap in r²SCAN+rVV10 is typically 20 to 40% too narrow, by our tests, and can be under half the real one."]}, "run_times": {"this_property": ["r²SCAN+rVV10 single point with electric field gradients (9 atoms, 242 k-points): 21 s on 4 vCPUs (AMD EPYC).", "r²SCAN+rVV10 single point (9 atoms, 242 k-points): 31 s on 4 vCPUs (AMD EPYC).", "Together these used 3.5 vCPU-minutes."]}}